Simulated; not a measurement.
{"material": "amorphous SiO₂/largely crystalline HfO₂ with an oxide layer of 50% Ge and 50% Rb, at 3.6×10¹⁴ cations/cm²", "family": "thinner and thicker dipole layers between amorphous silica and largely crystalline hafnia", "design": {"dopant": "Rb", "codopant": "Ge", "share": 50, "cations": 4}, "added_cations_1e14_per_cm2": {"Ge": 1.81, "Rb": 1.81}, "method": "Learned potentials made this structure. NEP89 quenched the two films, and PET-MAD relaxed them, and then, with every mass set to 25 u, melted the middle of the stack at 5000 K, held it at 3200 K for 4.5 ps, cooled it to 1400 K in 9 ps and then to 100 K, and relaxed it. r²SCAN at 500 eV (PAW, Γ point, dipole correction) then relaxed it for up to 12 steps, towards 0.12 eV/Å. Atoms tagged 0 stayed where the potentials put them, and those tagged 2 moved as one body. The undoped stacks' and crystalline oxides' values were calculated beforehand in the DFT code, with the same PAW files. A threshold shift is the vacuum step of a blank, which is the same stack with a layer of HfO₂, less this stack's. The blank's layer has as many cations as this one. What HSE06 adds to the blank is taken from a blank with eight. No cell was tested for whether bonds still join the silica to the hafnia.", "check_against_measurements": "At this dose the method failed its check. With La, Al and Y, mean shifts from the blank were 0.165 V off, where predicting no shift gives 0.166, though the three came out in the measured order. From the stack with no layer, which wasn't the check's zero, they were 0.05 V off. The measured values were interpolated or scaled from other doses, and the other elements and quantities are unchecked at this one. No measured shift was compared for Ge. No measured shift was compared for Rb.", "limits": "There is no silicon channel, gate metal or fixed charge, and the layer was put at the interface by hand. The potentials have no explicit long-range electrostatics. PET-MAD's energies favour large dipoles more than r²SCAN's do, so it probably exaggerates differences between layers. The slab's free faces can set its gap. The melt's height is fixed by an assumed volume for each oxide, which the added thickness mostly repeats.", "note": "This is one small glass. Its step scatters from glass to glass by 0.6 to 1.2 V, depending on the layer, so only the mean of many is a prediction. A state's shares are as the DFT code divides it among the atoms, and another division would give other shares.", "zero_of_the_shifts": "The blank only adds HfO₂ to HfO₂, which should shift nothing, yet its vacuum step lies 0.21 ± 0.05 V from that of the stack with no layer, for an unknown cause. So the zero of these shifts is unsure by about that much, and those from the blank were mostly more negative than the measured ones.", "threshold_shift_of_all_cells_V": {"mean": -0.811, "standard_error": 0.086, "cells": 125, "mean_from_the_stack_with_no_layer": -0.596}, "r2SCAN": {"vacuum_step_hafnia_less_silica_eV": -0.93, "slab_gap_eV": 3.678, "highest_filled_state_shares": {"Si": 0.0, "O": 0.95, "Hf": 0.05, "Rb": 0.0, "Ge": 0.0}, "lowest_empty_state_shares": {"Si": 0.11, "O": 0.52, "Hf": 0.06, "Rb": 0.01, "Ge": 0.3}, "threshold_shift_V": -0.137, "largest_force_left_eV_per_angstrom": 0.1, "dopants": {"Ge": {"effective_coordination_number": 3.89, "oxygen_bond_angstrom": 1.772, "share_of_its_oxygens_on_Si": 0.62, "share_of_its_oxygens_on_Hf": 0.5}, "Rb": {"effective_coordination_number": 7.46, "oxygen_bond_angstrom": 3.045, "share_of_its_oxygens_on_Si": 0.73, "share_of_its_oxygens_on_Hf": 0.47}}, "Si_O_Si_bridges": 43, "oxygens_on_one_Si": 11, "O_O_bonds": 0}, "structure_from_the_learned_potentials": {"cell_angstrom": [10.5, 10.5, 28.0], "elements": "Si Si Si O O Si O Si O O O O O Si O Si O Si O O O Si O O Si O O O O O Si Si Si O Si Si O Si O O O O Si O Si O O O O O Si Si O O O Si Si O O O Si O O Si O O O O O O O O Hf O O O Hf O O O O O O O O O O O Hf Hf O O O O Hf O Hf Hf Hf Hf Hf O O O O Hf O Hf O Hf Hf O O O O Hf O O Hf O Hf Hf Hf O O Hf Hf O Hf Hf O O O O Hf O O O O O O O O O Rb O Ge O O O O Ge Rb", "tags": "100000100111101010100010000011111100110000011010001111111110111101101000122212212212222111111221112121211212122211211122211221112212212111221221111111111", "positions_angstrom": [[7.99, 6.97, 14.261], [4.351, 6.326, 8.93], [2.448, 8.462, 8.082], [2.838, 4.144, 6.241], [7.627, 9.33, 5.384], [5.653, 1.527, 7.831], [5.199, 0.634, 9.123], [7.677, 0.293, 6.078], [6.146, 0.677, 6.512], [1.701, 2.331, 12.33], [0.144, 4.511, 12.695], [3.975, 6.678, 10.457], [8.456, 6.625, 12.701], [7.079, 5.138, 6.184], [8.08, 9.776, 11.885], [1.261, 4.443, 6.491], [2.187, 3.974, 10.271], [0.442, 7.311, 6.432], [3.73, 9.345, 10.939], [1.574, 8.473, 6.698], [0.241, 3.421, 5.69], [9.214, 2.897, 6.006], [8.16, 4.202, 11.75], [8.537, 1.519, 5.347], [8.112, 7.9, 6.014], [5.745, 7.101, 8.772], [7.882, 7.853, 7.635], [10.353, 6.924, 7.883], [10.12, 3.631, 10.228], [0.131, 10.398, 11.768], [0.103, 7.522, 9.399], [9.308, 10.089, 10.837], [7.627, 5.716, 11.621], [0.459, 6.122, 10.189], [7.291, 6.694, 8.624], [4.309, 4.074, 6.92], [5.866, 8.456, 11.743], [6.826, 9.273, 12.787], [3.362, 9.729, 8.429], [4.557, 2.524, 7.232], [8.149, 4.062, 5.622], [8.451, 0.153, 7.496], [8.473, 1.536, 8.364], [9.584, 8.606, 10.093], [3.833, 0.05, 9.789], [7.405, 5.312, 7.776], [1.458, 8.395, 9.356], [3.285, 7.091, 7.996], [7.002, 2.208, 8.434], [9.685, 7.836, 5.579], [4.368, 7.912, 11.476], [9.657, 3.574, 11.791], [7.855, 6.376, 10.124], [2.372, 2.738, 15.54], [6.196, 0.002, 13.641], [0.57, 1.16, 12.81], [6.615, 0.69, 15.092], [8.974, 0.835, 9.806], [3.202, 1.44, 10.437], [4.376, 4.826, 8.354], [2.792, 2.832, 11.248], [6.049, 5.607, 11.978], [3.944, 3.74, 12.014], [0.802, 4.573, 9.689], [0.984, 4.418, 8.111], [6.474, 2.269, 14.7], [3.871, 6.99, 12.815], [9.368, 2.627, 7.604], [4.672, 4.712, 14.434], [7.318, 6.586, 5.449], [1.026, 5.926, 5.854], [5.529, 4.662, 5.994], [1.328, 10.017, 18.375], [3.756, 6.444, 20.83], [6.243, 1.197, 22.589], [3.756, 9.943, 20.832], [6.069, 2.832, 18.486], [6.285, 6.444, 20.632], [1.038, 6.44, 20.653], [7.546, 3.588, 17.173], [6.242, 4.695, 22.587], [3.443, 1.19, 22.65], [6.982, 8.218, 14.011], [8.683, 8.191, 22.653], [0.997, 4.69, 22.61], [6.243, 8.2, 22.582], [9.012, 2.937, 20.838], [0.269, 1.755, 14.482], [6.062, 10.061, 18.323], [0.72, 3.901, 14.493], [5.409, 4.7, 19.057], [10.355, 4.639, 19.034], [2.285, 8.209, 18.221], [6.285, 9.951, 20.628], [2.294, 6.441, 22.233], [4.826, 6.042, 16.847], [1.308, 6.555, 18.597], [9.304, 4.74, 17.253], [10.13, 1.188, 21.133], [9.101, 1.136, 17.245], [7.536, 9.942, 22.217], [10.317, 8.072, 19.019], [1.039, 9.942, 20.652], [5.708, 0.095, 16.344], [2.054, 10.39, 16.412], [2.294, 2.939, 22.233], [2.317, 1.263, 18.606], [10.127, 4.688, 21.135], [5.122, 8.264, 18.927], [7.535, 6.441, 22.22], [2.294, 9.941, 22.233], [9.012, 9.939, 20.836], [7.457, 8.746, 17.82], [5.001, 1.221, 19.004], [6.287, 2.94, 20.63], [1.217, 2.84, 18.605], [4.961, 3.287, 16.801], [7.228, 5.694, 14.858], [7.535, 2.938, 22.219], [3.443, 8.191, 22.649], [4.874, 4.693, 21.114], [3.423, 4.6, 16.289], [6.037, 6.526, 18.378], [1.04, 2.935, 20.651], [3.758, 2.942, 20.834], [9.187, 8.011, 17.222], [6.367, 4.014, 15.473], [0.06, 6.403, 17.085], [4.873, 8.195, 21.111], [4.875, 1.193, 21.113], [8.152, 0.554, 15.589], [0.999, 8.192, 22.61], [8.681, 4.688, 22.651], [9.62, 4.53, 15.328], [10.128, 8.191, 21.135], [7.955, 6.227, 17.765], [10.314, 1.164, 19.028], [2.297, 4.648, 17.998], [0.999, 1.192, 22.61], [8.685, 1.187, 22.652], [10.309, 2.798, 17.115], [9.013, 6.44, 20.841], [3.442, 4.692, 22.648], [7.464, 1.173, 18.367], [0.766, 7.571, 13.096], [1.81, 0.176, 13.625], [4.533, 5.24, 12.769], [9.678, 2.072, 12.351], [2.02, 5.3, 15.057], [9.123, 7.582, 15.222], [10.095, 9.877, 17.165], [1.828, 1.051, 15.179], [3.944, 8.452, 15.491]]}, "structure_after_r2SCAN": {"cell_angstrom": [10.5, 10.5, 28.0], "elements": "Si Si Si O O Si O Si O O O O O Si O Si O Si O O O Si O O Si O O O O O Si Si Si O Si Si O Si O O O O Si O Si O O O O O Si Si O O O Si Si O O O Si O O Si O O O O O O O O Hf O O O Hf O O O O O O O O O O O Hf Hf O O O O Hf O Hf Hf Hf Hf Hf O O O O Hf O Hf O Hf Hf O O O O Hf O O Hf O Hf Hf Hf O O Hf Hf O Hf Hf O O O O Hf O O O O O O O O O Rb O Ge O O O O Ge Rb", "tags": "100000100111101010100010000011111100110000011010001111111110111101101000122212212212222111111221112121211212122211211122211221112212212111221221111111111", "positions_angstrom": [[7.955, 7.014, 14.089], [4.351, 6.326, 8.93], [2.448, 8.462, 8.082], [2.838, 4.144, 6.241], [7.627, 9.33, 5.384], [5.653, 1.527, 7.831], [5.2, 0.635, 9.122], [7.677, 0.293, 6.078], [6.146, 0.677, 6.512], [1.725, 2.361, 12.314], [0.176, 4.5, 12.543], [3.928, 6.678, 10.436], [8.46, 6.638, 12.569], [7.079, 5.138, 6.184], [8.095, 9.766, 11.806], [1.261, 4.443, 6.491], [2.144, 3.989, 10.261], [0.442, 7.311, 6.432], [3.706, 9.375, 10.933], [1.574, 8.473, 6.698], [0.241, 3.421, 5.69], [9.214, 2.897, 6.006], [8.14, 4.167, 11.732], [8.537, 1.519, 5.347], [8.112, 7.9, 6.014], [5.745, 7.101, 8.772], [7.882, 7.853, 7.635], [10.353, 6.924, 7.883], [10.059, 3.62, 10.143], [0.155, 10.382, 11.695], [0.107, 7.515, 9.391], [9.324, 10.083, 10.782], [7.64, 5.686, 11.537], [0.44, 6.119, 10.183], [7.291, 6.694, 8.624], [4.309, 4.074, 6.92], [5.893, 8.438, 11.51], [6.79, 9.257, 12.602], [3.362, 9.729, 8.429], [4.557, 2.524, 7.232], [8.149, 4.062, 5.622], [8.451, 0.153, 7.496], [8.473, 1.536, 8.364], [9.584, 8.614, 10.032], [3.822, 0.066, 9.775], [7.405, 5.312, 7.776], [1.47, 8.374, 9.359], [3.285, 7.091, 7.996], [7.002, 2.208, 8.434], [9.685, 7.836, 5.579], [4.361, 7.938, 11.406], [9.646, 3.552, 11.718], [7.923, 6.352, 10.066], [2.435, 2.702, 15.38], [6.08, -0.017, 13.376], [0.616, 1.122, 12.728], [6.561, 0.718, 14.782], [8.995, 0.849, 9.784], [3.166, 1.456, 10.375], [4.376, 4.826, 8.354], [2.793, 2.849, 11.198], [6.049, 5.613, 11.811], [3.99, 3.748, 11.884], [0.762, 4.575, 9.678], [0.984, 4.418, 8.111], [6.456, 2.278, 14.312], [3.922, 7.032, 12.757], [9.368, 2.627, 7.604], [4.706, 4.729, 14.248], [7.318, 6.586, 5.449], [1.026, 5.926, 5.854], [5.529, 4.662, 5.994], [1.272, 10.052, 18.104], [3.725, 6.528, 20.5], [6.212, 1.281, 22.259], [3.725, 10.027, 20.502], [6.123, 2.89, 18.19], [6.254, 6.528, 20.302], [1.007, 6.524, 20.323], [7.624, 3.533, 16.839], [6.211, 4.779, 22.256], [3.412, 1.274, 22.32], [6.888, 8.21, 13.835], [8.652, 8.275, 22.322], [0.966, 4.774, 22.279], [6.212, 8.284, 22.252], [8.981, 3.021, 20.508], [0.296, 1.622, 14.402], [6.033, 10.13, 18.01], [0.727, 3.814, 14.331], [5.446, 4.773, 18.725], [10.331, 4.703, 18.706], [2.256, 8.26, 17.989], [6.254, 10.035, 20.298], [2.263, 6.525, 21.903], [4.717, 6.165, 16.612], [1.297, 6.599, 18.284], [9.304, 4.823, 16.929], [10.099, 1.272, 20.802], [9.104, 1.242, 16.868], [7.504, 10.026, 21.887], [10.283, 8.156, 18.706], [1.008, 10.026, 20.322], [5.644, 0.18, 16.04], [2.101, 10.314, 16.204], [2.263, 3.023, 21.902], [2.274, 1.3, 18.324], [10.096, 4.772, 20.805], [5.066, 8.358, 18.628], [7.504, 6.525, 21.889], [2.263, 10.025, 21.903], [8.981, 10.023, 20.506], [7.316, 8.702, 17.442], [5.002, 1.315, 18.668], [6.256, 3.024, 20.3], [1.22, 2.899, 18.283], [5.034, 3.356, 16.508], [7.21, 5.748, 14.713], [7.504, 3.022, 21.889], [3.412, 8.275, 22.319], [4.843, 4.777, 20.783], [3.465, 4.642, 16.058], [6.019, 6.638, 18.068], [1.009, 3.019, 20.32], [3.727, 3.026, 20.504], [9.135, 8.085, 16.965], [6.43, 3.978, 15.17], [0.044, 6.49, 16.77], [4.842, 8.279, 20.781], [4.844, 1.277, 20.782], [8.097, 0.571, 15.27], [0.968, 8.276, 22.28], [8.65, 4.772, 22.32], [9.603, 4.597, 15.0], [10.097, 8.275, 20.805], [7.949, 6.251, 17.493], [10.265, 1.284, 18.682], [2.3, 4.715, 17.742], [0.968, 1.276, 22.28], [8.654, 1.271, 22.321], [10.381, 2.9, 16.731], [8.982, 6.524, 20.51], [3.41, 4.776, 22.318], [7.479, 1.173, 18.026], [0.791, 7.467, 13.076], [1.926, 0.173, 13.452], [4.533, 5.276, 12.605], [9.723, 2.062, 12.296], [2.026, 5.236, 14.796], [9.101, 7.686, 14.977], [10.039, 9.956, 16.866], [1.934, 1.02, 15.017], [3.957, 8.508, 15.248]]}, "run_times": ["melt and quench of 2 cells with the learned potential PET-MAD, 64 runs (153 atoms): 1,929 to 5,661 s each on 4 vCPUs (AMD EPYC, Intel Xeon).", "r²SCAN relaxation, 128 runs (153 atoms): 96 to 841 s each on 16 vCPUs (AMD EPYC, Intel Xeon).", "HSE06 single point, 4 runs (153 atoms): 446 to 728 s each on 16 vCPUs (AMD EPYC, Intel Xeon)."]}